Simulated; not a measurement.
{"formula": "Li5HF4", "space_group": "R-3m", "property": "band gap", "method": {"name": "HSE06, without phonons or spin–orbit coupling, but for the values that name the coupling", "program": "dft"}, "notes": ["HSE06's band edges were sought on its k-mesh, at points where the ground state's bands lie at or near their edges, and where its own levels pointed to a narrower gap. So a place that symmetry doesn't fix is usually taken from those bands, and is only rough.", "Coordinates of k are in the reciprocal axes of the conventional cell."], "structure": {"cell": {"a": 2.823, "c": 34.691}, "sites": [["Li", "3a", 0, 0, 0], ["Li", "6c", 0, 0, 0.2006], ["Li", "6c", 0, 0, 0.3997], ["H", "3b", 0, 0, 0.5], ["F", "6c", 0, 0, 0.0996], ["F", "6c", 0, 0, 0.3001]], "relaxed_in": "r²SCAN", "starting_structure": "a calculated one from the Alexandria database"}, "values": {"band_gap_eV": 6.5, "gap_type": "indirect", "valence_top_at": "near k = (0.33, 0.33, 0.33)", "conduction_bottom_at": "zone-boundary point k = (0, 0.5, 1)", "least_direct_gap_eV": 7.08, "least_direct_gap_at": "zone-boundary point k = (0, 0.5, 1)", "band_gap_with_spin_orbit_eV": 6.5}, "ground_state": {"method": "r²SCAN", "program": "dft", "energy_above_hull_meV_per_atom": 7, "band_gap_eV": 5.96, "magnetic_order": "none"}, "notes_on_the_results": {"notes": ["Spin–orbit coupling doesn't change the gap in r²SCAN on this structure, and so is taken not to change HSE06's."], "on_the_method": {"known_error": "In our tests on 19 halides to which it gave over 6 eV, HSE06 was 2 eV narrower than the measured gap on average."}}, "run_times": {"this_property": ["HSE06 single point with band energies (10 atoms, 100 k-points, bands at 2 k-points): 5 s on 16 vCPUs (Intel Xeon).", "r²SCAN+SOC single point with band energies (10 atoms, 128 k-points, with a search for the band edges over many further k-points): 3 s on 16 vCPUs (Intel Xeon).", "Together these used 2.1 vCPU-minutes.", "Of these, the runs added for a study of the band edges with spin–orbit coupling (methods run: r²SCAN+SOC) used 48 vCPU-seconds.", "A calculation may also rest on runs that weren't added for it."]}}